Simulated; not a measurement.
{"formula": "MgPd6Zn", "space_group": "P4/mmm", "property": "Bader charges", "method": {"name": "r²SCAN, with Bader's analysis of the density", "program": "our DFT code", "known_error": "In our tests on over 100 crystals, our DFT code's and VASP's mean charges of an element differed by 0.01 e in the median, and by about 0.3 e at most, in perchlorates, where our DFT code's match a calculation with all the electrons."}, "notes": ["A Bader charge is not an oxidation state: in a salt it's usually smaller, and in an alloy it also counts how the atoms share the space.", "Our own script averages the atoms' charges, and gives any maximum of the density on a bond between two like atoms of a non-metal or metalloid to those atoms.", "Electrons between the atoms, as in an electride, count as an atom's unless the density has a maximum there."], "values": {"mean_charges_e": {"Mg": 1.62, "Pd": -0.37, "Zn": 0.58}, "mean_basin_volumes_Å3": {"Mg": 5.3, "Pd": 17.0, "Zn": 11.2}}, "structure": {"cell": {"a": 5.496, "c": 3.932}, "sites": [["Mg", "1a", 0, 0, 0], ["Pd", "2f", 0, 0.5, 0], ["Pd", "4k", 0.2536, 0.2536, 0.5], ["Zn", "1c", 0.5, 0.5, 0]], "relaxed_in": "r²SCAN", "starting_structure": "a calculated one from the Alexandria database"}, "ground_state": {"method": "r²SCAN", "program": "our DFT code", "energy_above_hull_meV_per_atom": 35, "magnetic_order": "none"}, "run_times": {"this_property": ["Our DFT code, r²SCAN single point with Bader charges (8 atoms, 784 k-points): 26 s on 4 vCPUs (AMD EPYC)."]}}